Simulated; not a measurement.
{"formula": "La2Pd2SbP", "space_group": "P-6m2", "property": "optical response and colour of a metal", "method": {"name": "r²SCAN", "program": "dft", "known_error": "In our tests on 21 metals, its reflectance near 633 nm missed the measured one by 4 percentage points in the median, but by 19 to 28 in copper, TiN and AuAl₂, and in an earlier test by 38 in VN."}, "notes": ["The spectrum is that of independent particles, without local fields or spin–orbit coupling. The free electrons' damping isn't calculated, but taken as 0.1 eV. The transitions between bands are smeared by 0.1 eV, and their lifetimes, which would smooth peaks and dips, are left out.", "A reflectance is a flat surface's at normal incidence, and the colour is that of its mirror reflection in daylight. They and ε are means over polarisations. The film is free-standing and has that mean ε, and the sunlight is AM1.5G. The sphere is far smaller than the wavelength, and a value for a range is a mean over photon energy. The dip is the lowest clear local minimum from 390 to 750 nm, and its place is only rough.", "r²SCAN misplaces the f levels of La, so the transitions from or to them are unreliable.", "The lowest plasmon is taken as the first energy at which ε₁ rises through zero with an ε₂ under 2, or under 5 if that zero is sharp. The strongest peak of energy loss can lie far higher. Over 8 eV ε₁ often grazes zero, so the plasmon can be many eV wide, and another zero could have counted. Its energy hasn't been tested against measurement."], "structure": {"cell": {"a": 4.467, "c": 8.14}, "sites": [["La", "2g", 0, 0, 0.236], ["Pd", "1c", "1/3", "2/3", 0], ["Pd", "1f", "2/3", "1/3", 0.5], ["Sb", "1d", "1/3", "2/3", 0.5], ["P", "1e", "2/3", "1/3", 0]], "relaxed_in": "r²SCAN", "starting_structure": "a calculated one from the Open Quantum Materials Database"}, "values": {"unscreened_plasma_energy_of_free_electrons_eV": 1.53, "least_unscreened_plasma_energy_over_polarisations_eV": 0.56, "polarisation_of_plasmon_and_onset": "across c", "lowest_plasmon_eV": 13.24, "interband_onset_eV": null, "reflectance_percent": {"450 nm": 38, "550 nm": 46, "633 nm": 48, "650 nm": 49}, "permittivity_at_633_nm": {"ε1": 5.5, "ε2": 18}, "dip_in_reflectance": {"wavelength_nm": 460, "reflectance_percent": 38}, "interband_ε2": {"0.5 eV": 1.3, "0.75 eV": 2.2, "1 eV": 3.0, "1.25 eV": 12, "1.5 eV": 23, "2 eV": 17, "3 eV": 12, "5 eV": 7.4}, "colour_CIELAB": {"L*": 73, "a*": 1, "b*": 7, "C*": 7}, "sunlight_absorbed_by_an_opaque_piece_percent": 54, "daylight_through_a_10_nm_film_percent": 30, "width_of_hyperbolic_range_eV": 0.06, "absorption_of_a_small_sphere_in_water_um2_per_um3": {"400 to 700 nm": 14, "700 to 1350 nm": 2.4}, "mean_interband_ε2_from_800_to_2500_nm": 8.1}, "ground_state": {"method": "r²SCAN", "program": "dft", "energy_above_hull_meV_per_atom": 48, "magnetic_order": "none"}, "notes_on_the_results": {"notes": ["The free electrons' plasma energy is 1.53 eV (1.8 across c and 0.6 along c). The plasmon is given for light polarised across c, where the crystal conducts best. That polarisation's ε₁ first rises through zero at 0.44 eV, but with an ε₂ of 5.8 that is too damped to count as a plasmon. The lowest zero that is sharp, or has little loss, is the plasmon at 13.24 eV.", "Up to 8 eV, the mean ε₂ of the transitions between bands has local peaks of 27 at 1.6 eV and 15 at 3.4 eV. For light polarised across c, the ε₂ of the transitions between bands is already over 1 at 0.3 eV, the lowest energy that is looked at, so no onset is given. A clear window, in which it stays under 1 just above the plasmon, is looked for only where the plasmon lies under 5 eV.", "The absorption of a small sphere of it in water has no strong, clear peak between 0.5 and 5 eV, but rises to 56 μm² per μm³ by 5 eV. The sphere's plasmon needs ε₁ near −3.5 and a small ε₂.", "From 0.3 eV, the lowest energy that is looked at, to 0.36 eV the crystal is hyperbolic: ε₁ is negative for one polarisation and positive for another, and in both larger in size than ε₂. The loss matters least at 0.32 eV, where ε is −18 + 16i across c and 13 + 2.3i along c. Its upper end is set by the negative ε₁, and just beyond it ε is −9.0 + 9.7i across c."]}, "run_times": {"this_property": ["r²SCAN single point with independent-particle optics (6 atoms, 600 k-points, 114 bands, k·p interpolation between the k-points): 88 s on 4 vCPUs (AMD EPYC)."]}}